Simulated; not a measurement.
{"formula": "Mg2Au4ZnIn", "space_group": "R-3m", "property": "plasma frequency and Fermi velocity", "method": {"name": "r²SCAN", "program": "The DFT code and BoltzTraP2 26.3.1", "known_error": "In our tests on 28 metals, its plasma frequencies missed the measured ones by 13% in the median and were mostly too high, most of all in the magnets Fe and FeSn, at 1.7 and 2.6 times the measured."}, "notes": ["BoltzTraP2 interpolated the bands from 396 irreducible k-points. The sums over the Fermi surface are at 300 K, without spin–orbit coupling. The plasma frequency is Drude's, unscreened. All electrons are taken to have one mean free path λ, which isn't calculated. Correlations that make electrons heavier are left out."], "values": {"plasma_frequency_eV": 8.11, "rms_fermi_velocity_1e5_m_per_s": 13.3, "resistivity_times_mean_free_path_1e-16_ohm_m2": 10.1, "lowest_plasma_frequency_eV": 7.94, "highest_plasma_frequency_eV": 8.19, "resistivity_times_mean_free_path_along_best_axis_1e-16_ohm_m2": 9.86, "resistivity_times_mean_free_path_along_worst_axis_1e-16_ohm_m2": 10.8}, "structure": {"cell": {"a": 4.61, "c": 22.893}, "sites": [["Mg", "6c", 0, 0, 0.2506], ["Au", "6c", 0, 0, 0.118], ["Au", "6c", 0, 0, 0.3705], ["Zn", "3a", 0, 0, 0], ["In", "3b", 0, 0, 0.5]], "relaxed_in": "r²SCAN", "starting_structure": "a calculated one from the Alexandria database"}, "ground_state": {"method": "r²SCAN", "program": "dft", "energy_above_hull_meV_per_atom": 24, "magnetic_order": "none"}, "notes_on_the_results": {"notes": ["The plasma frequency is 8.19 eV in the ab plane and 7.94 along c, with a root mean square of 8.11. On their own k-mesh, these sums have 0.25 states per eV and atom at the Fermi level.", "The resistivity times λ is 9.86 × 10⁻¹⁶ Ω m² in the ab plane and 10.8 along c, with a harmonic mean of 10.1."]}, "run_times": {"this_property": ["r²SCAN single point with band energies, 2 runs (8 atoms, 392 k-points): 16 s (bands at 58 k-points) and 22 s (bands at 144 k-points) on 4 vCPUs (AMD EPYC).", "r²SCAN single point with band energies, 3 runs (8 atoms, 392 k-points): from 9 s to 16 s (both of those: bands at 320 k-points) on 16 vCPUs (AMD EPYC), summing to 41 s.", "BoltzTraP2, band interpolation and Boltzmann transport, 3 runs (8 atoms, 5 bands): from 13 s (144 irreducible k-points) to 15 s (396 irreducible k-points) on 4 vCPUs (AMD EPYC), summing to 42 s.", "Together these used 16 vCPU-minutes."]}}